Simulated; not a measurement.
{"formula": "Ba2AgPaS5", "space_group": "Cmc2_1", "property": "relaxed structure and formation energy", "method": {"name": "r²SCAN+rVV10", "program": "dft", "known_error": "On compounds of Pa to Cm in our tests, with or without rVV10, it missed over 50 measured formation enthalpies by 0.07 to 0.08 eV per atom and 147 volumes by 2.2% on average. Its competing phases and elements may have used any of our builds. Put on one zero, their energies agreed within 0.13 meV per atom in nine of ten, but about one magnetic run in fifty ended in another state."}, "notes": ["A learned potential took the relaxation's first steps, and DFT finished it. No distortion of lower symmetry was looked for, except any that an order of spins or orbitals brings, so the crystal may be unstable against one.", "The values with spin–orbit coupling rest on a further run, with no atom moved. All the others leave it out. With Pa to Cm we haven't tested the coupling's effect on the formation energy against measurement, and it can differ much between functionals and between programs.", "The hull is built from a list of measured and predicted phases of these elements, in the same method. Most of those were relaxed by a learned potential and then loosely by DFT, which in a few left the potential's cell as it was.", "In our tests the cohesive energies of 22 transition metals missed by 0.4 eV per atom on average, and a compound carries its elements' errors in proportion.", "In our tests the cohesive energies of Th to Cm missed by up to 1 eV per atom.", "A label such as Ba1 counts that element's sites, in the structure's order.", "Our list of phases has no other structure of this formula, so none was compared.", "Few compounds of Pa have been made, so a missing competing phase is likelier than usual.", "Protactinium has no stable isotope, so this crystal is radioactive.", "r²SCAN+rVV10 puts Cu's and Ag's filled d levels too high, so such a compound's gap is typically 0.6 to 1.1 eV too narrow, and can close.", "With spin–orbit coupling a gap in r²SCAN+rVV10 is usually too narrow, so it needn't be nearer the real one than the gap without."], "values": {"formation_energy_eV_per_atom": -1.869, "energy_above_hull_meV_per_atom": 8, "cohesive_energy_eV_per_atom": 5.19, "band_gap_eV": 0.95, "gap_is_direct": false, "least_direct_gap_eV": 1.09, "density_g_per_cm3": 5.41, "volume_Å3_per_atom": 26.38, "magnetic_order": "none", "formation_energy_with_spin_orbit_eV_per_atom": -1.875, "band_gap_with_spin_orbit_eV": 0.72, "least_direct_gap_with_spin_orbit_eV": 0.9, "dimensions_of_bonding": 3, "is_polar": true, "nearest_neighbours_Å": {"Ag–S": 2.45, "Pa–S": 2.55, "Ba–S": 3.02}, "neighbours": {"Ag": "4 S (1 at 2.45, 2 at 2.52 and 1 at 2.70 Å) and 2 Pa at 3.47 Å [AgS₄, with angles of 97, 98, 112 and 121°]", "Ba1": "8 S at 3.02 to 3.50 Å", "Ba2": "8 S at 3.04 to 3.60 Å", "Pa": "6 S at 2.55 to 2.74 Å and 2 Ag at 3.47 Å [PaS₆ octahedron, angles 80 to 100°]", "S1": "1 Ag at 2.45 Å and 4 Ba (2 at 3.02 and 2 at 3.04 Å)", "S2": "1 Pa at 2.59 Å and 4 Ba (2 at 3.23 and 2 at 3.24 Å)", "S3": "1 Ag at 2.70 Å, 2 Pa at 2.74 Å and 3 Ba (1 at 3.30 and 2 at 3.60 Å)", "S4": "2 Pa at 2.73 Å (100° apart) and 3 Ba (1 at 3.27 and 2 at 3.39 Å)", "S5": "2 Ag at 2.52 Å, 1 Pa at 2.55 Å and 2 Ba at 3.45 and 3.50 Å"}, "shortest_distances_of_other_pairs_Å": {"Ag–Ba": 3.98}, "lowest_mixture_of_other_formulas": [{"formula": "Ba5Pa3S12", "space_group": "P-62m", "share_of_atoms": 0.606, "formation_energy_eV_per_atom": -2.245, "structure_is_by_analogy": true}, {"formula": "Ba3AgPaS6", "space_group": "R-3c", "share_of_atoms": 0.222, "formation_energy_eV_per_atom": -2.012, "structure_is_by_analogy": true}, {"formula": "BaAg8S5", "space_group": "P2_1/m", "share_of_atoms": 0.141, "formation_energy_eV_per_atom": -0.47, "structure_is_from": "the Materials Project"}, {"formula": "AgS2", "space_group": "Pa-3", "share_of_atoms": 0.03, "formation_energy_eV_per_atom": -0.093, "structure_is_by_analogy": true}], "energy_above_that_mixture_meV_per_atom": 8}, "structure": {"cell": {"a": 4.178, "b": 17.835, "c": 12.744}, "sites": [["Ag", "4a", 0, 0.0561, 0], ["Ba", "4a", 0, 0.3798, 0.1277], ["Ba", "4a", 0, 0.3942, 0.7565], ["Pa", "4a", 0, 0.2974, 0.4286], ["S", "4a", 0, 0.0029, 0.674], ["S", "4a", 0, 0.1522, 0.4381], ["S", "4a", 0, 0.1995, 0.0675], ["S", "4a", 0, 0.2128, 0.792], ["S", "4a", 0, 0.4379, 0.3901]], "relaxed_in": "r²SCAN+rVV10", "before_relaxation": {"source": "a calculated one from the Alexandria database", "space_group": "Cmc2_1", "cell": {"a": 4.211, "b": 18.173, "c": 12.953}, "sites": [["Ag", "4a", 0, 0.0619, 0], ["Ba", "4a", 0, 0.3799, 0.1282], ["Ba", "4a", 0, 0.3964, 0.7584], ["Pa", "4a", 0, 0.2944, 0.4265], ["S", "4a", 0, 0.0016, 0.6694], ["S", "4a", 0, 0.1513, 0.438], ["S", "4a", 0, 0.2026, 0.062], ["S", "4a", 0, 0.2158, 0.7922], ["S", "4a", 0, 0.4329, 0.3887]]}}, "notes_on_the_results": {"notes": ["Through its 4 S, Ag shares edges with 2 Ba and 2 Pa, and corners with 2 Ag (Ag–S–Ag 112°) and 7 Ba. Through its 8 S, Ba1 shares faces with 3 Ba and 1 Pa, edges with 3 Ba and 2 Pa, and corners with 5 Ag, 4 Ba and 2 Pa. Through its 8 S, Ba2 shares faces with 3 Ba, edges with 2 Ag, 3 Ba and 3 Pa, and corners with 2 Ag, 4 Ba and 3 Pa. Through its 6 S, Pa shares a face with 1 Ba, edges with 2 Ag, 5 Ba and 2 Pa, and corners with 5 Ba.", "The formation energy is relative to fcc Ag, bcc Ba, tetragonal Pa and orthorhombic S₈.", "No moments survive from a start with parallel spins.", "The band gap is indirect, from Γ to the zone-boundary point k = (0.5, 0.5, 0.5). The least direct gap lies at a point near k = (0.06, 1, 0). Here k is in the reciprocal axes of the conventional cell."]}, "run_times": {"relaxation_and_ground_state": ["The learned potential PET-MAD, first guess at the structure, which DFT may not use (18 atoms): 10 s on 4 vCPUs (AMD EPYC).", "r²SCAN+rVV10 single point, 2 runs (18 atoms): 31 s (24 k-points) and 45 s (20 k-points, spin-polarised) on 4 vCPUs (Intel Xeon).", "r²SCAN+rVV10 single point, 2 runs (18 atoms): 19 s (120 k-points) and 31 s (160 k-points) on 16 vCPUs (Intel Xeon).", "r²SCAN+rVV10 relaxation (18 atoms, 81 k-points, 7 steps): 32 s on 16 vCPUs (Intel Xeon).", "r²SCAN+rVV10 single point with band energies, 3 runs (18 atoms, 81 k-points): from 23 s (bands at 25 k-points) to 66 s (bands at 70 k-points) on 16 vCPUs (Intel Xeon), summing to 2.0 min.", "r²SCAN+rVV10+SOC single point with band energies, 2 runs (18 atoms, 24 k-points): 37 s (with a search for the band edges over many further k-points) and 43 s (bands at 14 k-points) on 16 vCPUs (Intel Xeon).", "Together these used 81 vCPU-minutes."]}}